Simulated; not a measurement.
{"formula": "Ba2YCu2InO7", "space_group": "P4/mmm", "property": "a calculation that gave no result", "of": {"calculation": "magnetocrystalline anisotropy", "settings": {"functional": "r2SCAN", "self-consistent": false}}, "method": {"name": "magnetocrystalline anisotropy, for the crystal as relaxed in r²SCAN+U (U = 3 eV on Cu)", "program": "dft"}, "notes": ["The remaining notes are on the crystal's structure and ground state.", "In our tests on ten oxides and oxychlorides of divalent Cu, the gap in r²SCAN with a U missed measured ones by 0.4 eV on average, and was from 1.0 too narrow to 0.4 too wide.", "r²SCAN+U can choose the wrong magnetic order, or give one to a crystal that really has none."], "structure": {"cell": {"a": 3.823, "c": 12.619}, "sites": [["Ba", "2g", 0, 0, 0.2927], ["Y", "1a", 0, 0, 0], ["Cu", "2h", 0.5, 0.5, 0.1279], ["In", "1d", 0.5, 0.5, 0.5], ["O", "1b", 0, 0, 0.5], ["O", "2h", 0.5, 0.5, 0.3409], ["O", "4i", 0, 0.5, 0.1133]], "relaxed_in": "r²SCAN+U (U = 3 eV on Cu)", "starting_structure": "a calculated one from the Open Quantum Materials Database"}, "ground_state": {"method": "r²SCAN+U", "program": "dft", "energy_above_hull_meV_per_atom": 58, "magnetic_order": "antiferromagnetic"}, "notes_on_the_results": {"notes": ["The anisotropy is not settled, since the spins' response to spin–orbit coupling could not be solved in second variation. Self-consistent runs, which don't need that response, weren't made."]}, "run_times": {"this_calculation": ["r²SCAN single point with force-theorem magnetic anisotropy, stopped by an error (26 atoms, 36 k-points, spin-polarised): 38 s on 16 vCPUs (AMD EPYC).", "r²SCAN single point (26 atoms, 36 k-points, spin-polarised): 45 s on 4 vCPUs (AMD EPYC).", "r²SCAN single point (26 atoms, 75 k-points, spin-polarised): 18 s on 16 vCPUs (AMD EPYC).", "pymatgen, Ewald sums of magnetic dipoles: 1 s on 4 vCPUs (AMD EPYC).", "Together these used 18 vCPU-minutes."]}}